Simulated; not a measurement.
{"formula": "CrIrBe4", "space_group": "F-43m", "property": "electric field gradients and quadrupole couplings", "method": {"name": "r²SCAN", "program": "dft", "known_error": "In our tests on 74 crystals, none a known magnet or with a U, 83 quadrupole couplings lay typically 10% from the measured ones, but small ones can be far off, and in four salts with nearly degenerate d orbitals Fe's Mössbauer splittings were mostly 1.6 to 3 times too large."}, "notes": ["The gradients are for atoms at rest. Vzz is the tensor's principal value of largest size. A coupling is the size of eQVzz/h, for the isotope's tabulated quadrupole moment Q (Stone, IAEA, INDC(NDS)-0833, 2021).", "Spin–orbit coupling is left out, which can move the gradients at and beside Ir. In our tests it moved some heavy elements' by next to nothing, and Bi's in Bi₂Se₃ by over half.", "The gradients are those of the magnetic state, whose order, uneven filling of the orbitals or slight distortion can give a site a gradient or an asymmetry that the structure's symmetry forbids. Where it makes a site's atoms differ, the largest is given. An NQR line leaves out the hyperfine field of that order, which would split it.", "The remaining notes are on the crystal's structure and ground state.", "r²SCAN can give a metal moments that are too large, or that the real one lacks, and can choose the wrong order."], "structure": {"cell": {"a": 6.116}, "sites": [["Cr", "4a", 0, 0, 0], ["Ir", "4c", 0.25, 0.25, 0.25], ["Be", "16e", 0.6249, 0.6249, 0.6249]], "relaxed_in": "r²SCAN", "starting_structure": "a calculated one from the Alexandria database"}, "values": {"sites": {"Cr": {"Vzz_1e21_V_per_m2": 0.0}, "Ir": {"Vzz_1e21_V_per_m2": 0.0}, "Be": {"Vzz_1e21_V_per_m2": -0.09, "asymmetry": 0.0, "Vzz_axis": "along ⟨111⟩", "isotope": "9Be", "quadrupole_coupling_size_MHz": 0.112, "highest_NQR_line_MHz": 0.056}}}, "ground_state": {"method": "r²SCAN", "program": "dft", "energy_above_hull_meV_per_atom": 0, "magnetic_order": "ferromagnetic"}, "notes_on_the_results": {"notes": ["Among the atoms of Be, Vzz lies along 4 different directions."]}, "run_times": {"this_property": ["r²SCAN single point with electric field gradients, 2 runs (6 atoms, spin-polarised): 16 s (15×15×15 k-mesh) and 69 s (19×19×19 k-mesh) on 4 vCPUs."]}}